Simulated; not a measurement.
{"film": "amorphous In–Ga–Zn oxide (In:Ga:Zn = 5:1:6)", "defect": "an oxygen vacancy", "method": "Plane-wave PAW DFT in VASP 6.6.1, with the potentials In_d, Ga_d_GW, Zn, O and H, at 450 eV, in a periodic amorphous cell of about 72 metal atoms, made self-consistent at the one k-point (¼, ¼, ¼). Each run begins with a rough one in PBEsol, which in a charged cell gives a BRMIX warning, as it starts from neutral atoms. Every run is a single point at a structure that r²SCAN relaxed in our DFT code, in a cell that a learned potential had quenched. A defect's structure is a minimum from a search about one site. It needn't be the lowest there, nor its charge the stable one. The cell has one defect for about 100 O, and a uniform background cancels any charge. Its O are matched to the perfect film's by the least movement, which also names any vacant site, and a distance from the defect is from the nearest of that site and its H. r²SCAN and LAK are meta-GGAs, and HSE06 is a screened hybrid. A quadrupole coupling, as NMR sees it, is C_Q = eQV_zz/h, where V_zz is the largest principal value in size of the electric field gradient at the nucleus, with the atoms at rest and no spin. η is that tensor's asymmetry, from 0 to 1, and near 1 the sign of C_Q means little. Q is 2.85783 for ²H, −25.58 for ¹⁷O, 772 for ¹¹⁵In, 107 for ⁷¹Ga and 122 for ⁶⁷Zn, in mb (Pyykkö, Mol. Phys. 116, 1328, 2018), the last good to 8%. The cores are frozen, so their polarisation is left out. The atoms described are any H, any hydroxyl's O, the nearest metal to any H on metal and, where electrons are trapped, the nearby metal or pair of metals whose spheres gain most s electrons in r²SCAN. Beside an H, those must also match the metals that hold the electrons in our DFT code. If that leaves no O or no metal, the most changed one is added, which is that within 4 Å whose 1s level the defect moves most, up or down. In, Ga and Zn count as bonded to O within 2.65, 2.35 and 2.5 Å, and to H within 2.45, 2.2 and 2.25, and H to O within 1.3.", "film's_making": "The film is modelled by 7 cubic, periodic and stoichiometric cells of 162 atoms, with no surface and no hydrogen of their own. A learned potential cooled each from a melt, at 10 K/ps from 1,900 to 700 K, at no pressure. 1 more of this film's cells was dropped for beginning to crystallise. r²SCAN relaxed the cells to zero pressure, though a cube keeps a shear stress of about 1 GPa, and aged them: it put a vacancy (neutral, and +2) or a proton at each O, or a hydride beside each metal atom, relaxed, undid that and relaxed again, and kept any form that was over 0.04 eV lower with no O–O or metal–metal bond. A wider search can still find lower ones. A sputtered or ALD film isn't made so, and its structure may differ.", "known_errors": "Against PySCF's r²SCAN with all electrons in 11 small molecules, the gradients at In, Ga and Zn were on average 10 to 12% too small with the usual potentials, and 2 to 4% with semicore ones, which free the next s and p shells. With either they were about 4% too small at O, and 3% too large at H. In four cells of amorphous InGaZnO₄, semicore potentials raised In's by 10%, Ga's by 9% and Zn's by 4%. No value here is corrected for that. In five defects' cells with the usual potentials, a cutoff of 600 eV or four k-points moved an element's in r²SCAN by under 1% on average. No larger cell was tried, and no second code has repeated a film.", "lab_check": "Against seven measured couplings of Zn, Ga and O in crystalline oxides and hydroxides, r²SCAN's median miss was 20%, which misses our bar of 15%, LAK's 20% and HSE06's 18%. r²SCAN's were 20 to 26% too small at three Ga, 43% at the one Zn, and up to 17% too large at three O. With semicore potentials, which we tried afterwards, its median miss was 18%. We found none at In or H, or in a film.", "series": "Quadrupole couplings: oxygen vacancies in amorphous In–Ga–Zn oxide (In:Ga:Zn = 5:1:6)", "cell": {"name": "cell 6, site 82", "atoms_with_no_defect": "In30 Ga6 Zn36 O90", "side_Å": 12.75, "film's_density_g/cm³": 6.14}, "charge": "0", "metals_about_the_vacant_site_in_the_perfect_film": "InZn3", "atoms_within_4_Å_of_the_defect_or_described_below,_by_their_numbers_in_this_cell,_xyz_in_Å": "the vacant site: 0.00 0.00 0.00; In 26: -1.41 0.84 -0.67; Zn 40: 1.80 0.26 -0.70; Zn 54: -0.30 0.42 2.02; Zn 44: -0.07 -2.58 0.71; O 98: -0.61 -1.49 2.22; O 155: 1.32 1.33 2.52; O 130: -3.18 -0.52 -0.12; O 80: 1.98 -0.31 -2.55; O 133: 3.20 -0.68 0.19; O 74: -1.91 0.23 -2.65; O 156: 2.57 2.03 -0.53; O 138: -1.74 -3.14 0.11; O 83: 0.04 2.21 -2.86; Zn 64: 2.66 2.18 1.34; O 123: -2.70 2.50 -0.52; O 145: 1.60 -3.27 0.77; In 11: -2.84 -1.96 1.50; In 29: 0.13 0.28 -3.75; O 153: -1.44 1.27 3.31; Zn 67: 1.49 3.04 -1.87; Ga 30: 3.01 -2.20 1.12", "nuclei": [{"nucleus": "¹⁷O of atom 83", "is": "the most changed O within 4 Å", "neighbours_(and_how_many_O_each_metal_has)": "Zn at 1.94 Å (4 O), Zn at 1.94 Å (4 O), In at 2.14 Å (6 O)", "from_the_defect_Å": 3.61, "in_the_perfect_film": "Zn at 2.00 Å (4 O), Zn at 2.02 Å (4 O), In at 2.20 Å (6 O), In at 2.50 Å (5 O)", "moved_from_there_Å": 0.25, "in_the_perfect_film_in_r²SCAN": {"C_Q_MHz": 2.31, "η": 0.57}, "C_Q_MHz": {"r²SCAN": 3.97, "LAK": 3.72, "HSE06": 4.15}, "η": {"r²SCAN": 0.45, "LAK": 0.44, "HSE06": 0.48}}, {"nucleus": "¹¹⁵In of atom 26", "is": "a metal with a share of the trapped electrons", "neighbours": "O at 2.10, 2.14 and 2.30 Å; nearest metal Zn at 2.93 Å", "from_the_defect_Å": 1.77, "in_the_perfect_film": "O at 2.03, 2.08, 2.09, 2.30 and 2.50 Å; nearest metal Zn at 3.14 Å", "moved_from_there_Å": 0.36, "s_electrons_gained_in_r²SCAN": 0.15, "in_the_perfect_film_in_r²SCAN": {"C_Q_MHz": 284, "η": 0.83}, "C_Q_MHz": {"r²SCAN": -304, "LAK": -313, "HSE06": -326}, "η": {"r²SCAN": 0.93, "LAK": 0.89, "HSE06": 0.91}}], "other_atoms_within_4_Å": {"columns": "the atom (and its neighbours), its distance from the defect in Å, C_Q in MHz in the perfect film in r²SCAN, the same here in r²SCAN, LAK and HSE06, and η here in r²SCAN", "rows": ["Zn 40 (3 O, was 4 O) 1.95 -7.9 24.1 23.9 24.4 0.07", "Zn 54 (3 O, was 4 O) 2.08 29.4 27.7 27.7 27.9 0.44", "Zn 44 (3 O, was 4 O) 2.68 17.4 54.5 55.1 55.5 0.49", "O 98 (In2Zn2) 2.75 -3.39 -1.94 -1.83 -2.11 0.87", "O 155 (InZn3) 3.14 -1.72 1.86 1.78 1.90 0.89", "O 130 (In3Zn) 3.22 1.48 1.94 1.84 2.01 0.63", "O 80 (In2GaZn) 3.25 2.21 2.67 2.58 2.74 0.76", "O 133 (GaZn2) 3.28 4.33 4.95 4.65 5.10 0.27", "O 74 (In4) 3.28 1.89 2.84 2.69 2.94 0.52", "O 156 (Zn4) 3.32 2.59 2.75 2.60 2.82 0.65", "O 138 (In2Zn) 3.59 4.17 3.42 3.06 3.63 0.58", "Zn 64 (4 O) 3.69 -22.5 -22.0 -22.3 -23.1 0.15", "O 123 (In2Zn) 3.71 -5.09 -4.66 -4.39 -4.92 0.92", "O 145 (GaZn2) 3.72 3.91 3.86 3.57 4.01 0.76", "In 11 (6 O) 3.76 -199 195 192 203 0.77", "In 29 (6 O) 3.77 -153 -201 -201 -214 0.66", "O 153 (InZn2) 3.83 3.47 4.01 3.76 4.22 0.59", "Zn 67 (4 O) 3.87 15.9 19.8 20.2 20.0 0.20", "Ga 30 (4 O) 3.90 19.2 -17.6 -17.7 -18.4 0.94"]}, "run_times": ["r²SCAN ground state, with core levels and field gradients, in VASP, 2 runs (161 to 162 atoms): 634 to 729 s each on 16 vCPUs (AMD EPYC, Intel Xeon).", "LAK ground state, with core levels and field gradients, in VASP (161 atoms): 1,135 s on 16 vCPUs (AMD EPYC).", "HSE06 ground state, with core levels and field gradients, in VASP (161 atoms): 4,053 s on 16 vCPUs (AMD EPYC)."]}